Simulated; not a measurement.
{"formula": "KNbS2", "space_group": "P6_3/mmc", "property": "point defect", "of": {"defect": "Cl on S's site"}, "method": {"name": "DD-RSH-CAM supercell at one k-point, with the atoms held where r²SCAN left them after a search in PBEsol, and corrected for its size", "program": "VASP 6.6.1, with our DFT code for the band gap and the permittivities, and pydefect 0.10.1 for the correction", "known_error": "Seventeen donors' levels were 0.19 eV from measured ones on average, but the six deeper than 0.1 eV were 0.4 off and the worst 1.7."}, "notes": ["Charges from +1 to −1 were calculated, in a supercell of 72 atoms whose images lie 10.4 Å apart. There, at one mean-value k-point, away from Γ, VASP relaxed 13 defect structures with PBEsol, and then, with r²SCAN, the best at each charge that the defect held. A relaxation stops, often at its first step in the second functional, once it is predicted to gain under 4 meV more in the first or 8 meV in the second, and that gain is counted. One that runs out of steps may have up to 50 meV left. The size correction (after Kumagai and Oba) uses a static permittivity of 7.4 to 13.8 by axis.", "VASP then ran DD-RSH-CAM on three of the defect's structures and on the perfect cell, with the atoms held. Those are the states that were stable in r²SCAN or might become so, and the hybrid hasn't tested any other charge. The valence-band top is the perfect cell's highest level, moved by r²SCAN's step from its k-point to the true top, and the gap of 1.4 eV is DD-RSH-CAM's by our DFT code. DD-RSH-CAM's share of exact exchange falls from 100% at short range to 10% at long range, which is the inverse of the crystal's electronic permittivity, and is half way between at 0.4 Å. Where a band edge is made of d levels whose shell isn't full, DD-RSH-CAM's gap can be far too wide: by 1 to 3 eV in the monoxides from MnO to NiO (Liu et al., 2020, J. Phys.: Condens. Matter 32, 015502). In our tests it is 0.7 eV too wide in TiO₂, whose shell is empty, and in LiCoO₂, whose cobalt has no moment, it is 6.5 eV where HSE06 gives 4.2.", "Only the nearest neighbours are listed, so longer bonds may be left out."], "caution": "Some of these results are doubtful; see the notes after them.", "values": {"host_band_gap_eV": 1.37, "stable_charges": [1, 0], "transition_levels": [{"charges": "+1/0", "above_valence_band_eV": 0.84, "below_conduction_band_eV": 0.53}]}, "structure": {"cell": {"a": 3.463, "c": 15.542}, "sites": [["K", "2a", 0, 0, 0], ["Nb", "2b", 0, 0, 0.25], ["S", "4f", "1/3", "2/3", 0.1512]], "relaxed_in": "r²SCAN", "starting_structure": "a calculated one from the Materials Project"}, "ground_state": {"method": "r²SCAN", "program": "our DFT code", "energy_above_hull_meV_per_atom": 0, "magnetic_order": "none"}, "notes_on_the_results": {"notes": ["As the Fermi level rises through the gap, the defect's charge goes from +1 to 0. (+1/0) lies 0.84 eV above the valence-band top and 0.53 eV below the conduction-band bottom. No negative state was found to be stable in the gap (though the crossing (0/−1) lies only 0.04 eV inside the conduction band).", "Counting from the valence-band top, the study from r²SCAN's energies, in HSE06's gap of 1.3 eV, has (+1/0) at 0.79 eV. That puts (+1/0) 0.49 eV below HSE06's conduction-band bottom.", "At a charge of +1, it has 3 Nb at 2.61 Å, 3 K at 3.09 Å and 1 S at 3.10 Å, where S had 3 Nb at 2.52 Å, 1 S at 3.07 Å and 3 K at 3.09 Å. At a charge of 0, with one unpaired electron and 64% of the atoms' spin on one Nb, it has 3 Nb at 2.61 to 2.98 Å, 3 K at 2.95 to 3.06 Å and 1 S at 3.23 Å, where S had 3 Nb at 2.52 Å, 1 S at 3.07 Å and 3 K at 3.09 Å, and lies 0.3 Å off the site.", "Another form of this crystal is 5 meV per atom lower, so this one may be unstable to a distortion that this supercell can't hold.", "The remaining notes are on the crystal's structure and ground state.", "At its size, the gap in r²SCAN is typically 20 to 40% too narrow, by our tests, and can be under half the real one."]}, "run_times": {"this_property": ["Our DFT code, r²SCAN DFPT permittivity and Born charges with their ground state (8 atoms, 162 k-points, further k-points of its own for the field's response): 13 s on 16 vCPUs (AMD EPYC).", "Our DFT code, RPA@r²SCAN dielectric matrix at one q-point with its ground state (8 atoms, 9 k-points, 673 empty bands, 150 eV screening cutoff): 9 s on 16 vCPUs (Intel Xeon).", "Our DFT code, DD-RSH-CAM single point (8 atoms, 128 k-points): 34 s on 16 vCPUs (Intel Xeon).", "Our DFT code, DD-RSH-CAM's screened stand-in single point with band energies (8 atoms, 128 k-points, bands at 5 k-points): 60 s on 16 vCPUs (Intel Xeon).", "Our DFT code, r²SCAN single point (8 atoms, 98 k-points): 5 s on 4 vCPUs (Intel Xeon).", "Our DFT code, HSE06 single point with band energies (8 atoms, 128 k-points, bands at 5 k-points): 59 s on 16 vCPUs (Intel Xeon).", "Our DFT code, r²SCAN single point with band energies (8 atoms, 162 k-points, bands at 4 k-points): 7 s on 4 vCPUs (Intel Xeon).", "Our DFT code, r²SCAN DFPT Γ-point phonons, permittivity and Born charges with their ground state (8 atoms, 162 k-points, further k-points of its own for the field's response): 16 s on 16 vCPUs (AMD EPYC).", "pydefect, finite-size charge corrections, 15 runs: 2 to 3 s each on 4 vCPUs, summing to 38 s.", "Its runs, timed or not, include those on the perfect crystal, and the semilocal search for the defect's structures."]}}